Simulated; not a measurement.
{"material": "amorphous Hf₄₉Zr₃₅Si₁₆ oxide", "family": "amorphous high-κ oxides", "design": {"base": "Hf", "second": "Zr", "second_percent": 35, "third": "Si", "third_percent": 16, "fourth": null, "fourth_percent": 0, "nitrogen": 0}, "nominal_atomic_percent": {"Hf": 16.33, "O": 66.67, "Si": 5.33, "Zr": 11.67}, "method": "One cell of this glass, which learned potentials quenched from the melt and DFT then relaxed. One cell's values scatter about the glass's. Springs kept the hot anions from pairing. So fast a quench leaves more disorder than a real glass has, and the composition may really crystallise or unmix. VASP then calculated the cells in r²SCAN+rVV10 at one k-point, without spin. A cell counts as relaxed if no force is over 0.15 eV/Å. A learned potential proposes how the ions follow a strain or a field, and directions in which it slides are pinned. That can leave one cell's modulus a fifth too high. The moduli are Voigt's averages, an upper bound. Neighbours are counted within 1.32 times the cation's usual distance to its three nearest anions, and their means are over the cations. The mean bond length averages each kind of bond's median. The formation energy is from the elements' crystals and molecules, whose runs had their own cutoff and k-meshes, with no correction. The electrons' responses are plain r²SCAN's. The spectrum is of independent electrons on a finer mesh, with the empty bands raised by HSE06's shift. Tauc's line is fitted where α is 30,000 to 200,000 per cm, and no gap is given where it ends well below the cells' lowest transitions. The index is at 633 nm, from ε∞ in a finite field, with that spectrum's dispersion.", "check_against_measurements": {"summary": "Against measurements on dense films and bulk glasses of oxides and oxynitrides, this method's mean error, and its root-mean-square error in a change, were: density 1% low and 5% (45 cases); Young's modulus 18% low and 21% (29 cases); index 1% high and 3% (34 cases); dielectric constant κ 3% low and 37% (76 cases); Tauc gap 13% low and 23% (31 cases, and 1 with no value). Over amorphous materials of all sorts, they were 1% high and 2% for 50 bond lengths, and 1% high and 13% for 53 coordination numbers. No formation energy or thermal conductivity was compared.", "properties": {"density": {"bar": "met", "least_change_taken_as_resolved": "12%"}, "Young's modulus": {"bar": "missed, with an error in a change of 21% (23% among films), against a bar of 11% and 64% for predicting no change", "least_change_taken_as_resolved": "26%"}, "refractive index": {"bar": "missed, with an error in a change of 4.1% among films, against a bar of 3.5% and 19% for predicting no change", "least_change_taken_as_resolved": "7%"}, "dielectric constant κ": {"bar": "missed, with an error in a change of 37% (45% among films), against a bar of 15% and 90% for predicting no change", "least_change_taken_as_resolved": "57%"}, "Tauc gap": {"bar": "missed, with an error in a change of 23%, against a bar of 9% and 39% for predicting no change", "least_change_taken_as_resolved": "26%"}, "mean bond length": {"bar": "missed, with an error in a change of 2.7% among films, against a bar of 2% and 22% for predicting no change", "least_change_taken_as_resolved": "4%"}, "mean coordination number": {"bar": "missed, with an error in a change of 13% (15% among films), against a bar of 10% and 69% for predicting no change", "least_change_taken_as_resolved": "17%"}}}, "known_limit": "In the comparison with measurements, five of nine films with much La or Zr had a calculated κ of 1.6 to 1.8 times the measured one, though two of LaLuO₃ had a third too little. So a rise in κ that comes from adding either may not be real.", "atoms_in_the_cell": {"Hf": 17, "O": 68, "Si": 5, "Zr": 12}, "density_g_per_cm3": 7.238, "youngs_modulus_gpa": 140.139, "mean_coordination": 6.088, "mean_bond_length_angstrom": 2.075, "formation_energy_ev_per_atom": -3.582, "static_dielectric_constant": 20.834, "refractive_index": 2.081, "tauc_gap_ev": 5.122, "bulk_modulus_gpa": 114.851, "shear_modulus_gpa": 54.04, "electronic_dielectric_constant": 4.203, "hse06_gap_between_levels_at_gamma_ev": 4.707, "failures": [], "structure_from_the_learned_potential": {"cubic_cell_side_angstrom": 10.784, "positions_angstrom": {"Hf": [[4.32, 4.812, 9.763], [10.481, 2.627, 5.967], [4.67, 4.29, 2.296], [1.984, 5.047, 6.988], [6.929, 8.269, 6.421], [7.613, 8.306, 2.558], [2.432, 8.514, 5.8], [8.334, 0.317, 4.028], [9.438, 10.143, 7.235], [7.202, 10.048, 9.796], [4.669, 9.051, 2.823], [8.702, 6.512, 9.636], [4.764, 6.348, 4.709], [7.127, 4.719, 7.379], [7.679, 4.112, 0.762], [1.159, 7.967, 8.929], [1.022, 4.658, 10.639]], "O": [[9.092, 3.516, 7.311], [9.503, 0.707, 5.656], [4.139, 6.327, 2.672], [6.514, 2.975, 1.989], [4.086, 1.904, 5.447], [3.037, 6.415, 5.92], [3.144, 10.455, 6.3], [5.59, 5.334, 8.459], [5.737, 4.853, 0.58], [1.257, 3.117, 7.33], [1.384, 6.723, 10.59], [4.053, 2.362, 2.674], [3.722, 4.01, 7.002], [5.214, 9.226, 6.931], [2.374, 9.367, 9.953], [6.328, 7.882, 4.009], [2.81, 8.242, 7.791], [5.851, 8.176, 1.332], [2.979, 4.696, 0.895], [7.876, 4.634, 9.535], [6.817, 1.682, 4.142], [4.538, 2.822, 9.779], [0.452, 0.407, 0.055], [6.962, 7.409, 10.051], [7.115, 10.193, 5.562], [8.999, 8.405, 6.057], [9.616, 6.665, 3.934], [10.569, 1.298, 7.869], [10.011, 8.207, 9.826], [8.847, 2.544, 0.242], [2.818, 8.652, 2.015], [8.223, 5.114, 5.513], [9.507, 3.165, 4.252], [3.976, 4.369, 4.436], [8.598, 4.68, 2.423], [8.954, 7.411, 1.248], [8.402, 6.413, 7.68], [7.759, 9.084, 8.113], [6.765, 10.181, 2.66], [8.49, 9.751, 0.517], [6.075, 6.457, 6.232], [0.476, 6.385, 7.75], [0.36, 9.339, 7.661], [0.468, 3.772, 1.715], [0.514, 2.825, 9.778], [9.952, 5.292, 10.608], [6.083, 3.605, 5.889], [4.173, 6.894, 10.498], [5.238, 9.24, 9.737], [1.053, 6.42, 2.679], [2.372, 4.898, 9.035], [0.696, 7.622, 5.347], [3.886, 8.232, 4.482], [1.539, 9.763, 4.235], [9.144, 9.246, 3.441], [1.256, 2.065, 4.88], [6.284, 0.987, 10.462], [2.409, 0.996, 8.733], [9.354, 1.048, 2.538], [0.366, 4.79, 5.462], [4.587, 10.747, 3.95], [8.436, 0.494, 8.76], [4.178, 10.638, 1.427], [5.174, 0.766, 8.073], [1.616, 1.018, 2.292], [6.145, 5.117, 3.504], [6.884, 2.668, 8.447], [0.297, 9.004, 1.433]], "Si": [[4.438, 3.449, 5.706], [9.736, 8.697, 0.577], [1.171, 1.96, 8.502], [5.671, 1.871, 9.196], [5.475, 7.822, 10.549]], "Zr": [[5.569, 1.171, 2.257], [8.945, 2.432, 8.984], [2.638, 6.753, 1.409], [7.471, 3.772, 4.146], [2.517, 0.87, 4.159], [3.584, 10.076, 8.389], [10.633, 1.785, 1.308], [0.184, 8.216, 3.491], [10.454, 4.858, 3.325], [9.799, 6.466, 6.068], [5.285, 0.231, 5.923], [2.06, 10.309, 0.94]]}}, "structure_relaxed_by_dft": {"cubic_cell_side_angstrom": 10.712, "positions_angstrom": {"Hf": [[4.23, 4.822, 9.672], [10.378, 2.491, 5.822], [4.628, 4.324, 2.231], [1.922, 4.999, 6.911], [6.891, 8.16, 6.488], [7.686, 7.037, 2.885], [2.396, 8.481, 5.721], [8.136, 0.036, 3.888], [9.32, 10.107, 7.147], [7.126, 10.148, 9.725], [4.857, 9.046, 2.803], [8.726, 6.533, 9.559], [4.717, 6.389, 4.692], [7.062, 4.72, 7.314], [7.72, 4.157, 0.671], [1.123, 7.922, 8.868], [0.987, 4.615, 10.592]], "O": [[9.011, 3.465, 7.114], [9.453, 0.633, 5.494], [4.016, 6.244, 2.695], [6.578, 3.117, 2.089], [4.046, 1.913, 5.467], [2.947, 6.378, 5.802], [3.148, 10.371, 6.31], [5.564, 5.306, 8.434], [5.72, 4.749, 0.505], [1.253, 3.045, 7.195], [1.324, 6.645, 10.525], [4.031, 2.409, 2.626], [3.713, 4.066, 6.925], [5.191, 9.136, 6.994], [2.381, 9.226, 9.906], [6.332, 7.918, 4.153], [2.767, 8.134, 7.711], [5.974, 7.83, 1.509], [2.94, 4.672, 0.884], [7.979, 4.571, 9.333], [6.815, 1.642, 4.083], [4.351, 2.822, 9.678], [0.49, 0.423, 0.027], [6.914, 7.072, 10.006], [7.095, 10.147, 5.674], [8.919, 8.37, 5.98], [9.491, 6.614, 3.895], [10.482, 1.259, 7.759], [9.982, 8.186, 9.824], [8.768, 2.515, 0.254], [2.914, 8.645, 2.018], [8.139, 5.164, 5.42], [9.393, 3.184, 4.123], [4.149, 4.35, 4.363], [8.502, 4.937, 2.381], [8.783, 7.397, 1.159], [8.259, 6.467, 7.592], [7.761, 8.998, 8.185], [6.604, 10.235, 2.539], [8.504, 9.892, 0.366], [5.977, 6.37, 6.241], [0.358, 6.293, 7.751], [0.315, 9.265, 7.597], [0.456, 3.707, 1.724], [0.464, 2.832, 9.633], [9.801, 5.22, 10.687], [6.107, 3.538, 5.837], [4.166, 6.843, 10.507], [5.321, 9.115, 9.873], [1.002, 6.454, 2.685], [2.291, 4.884, 8.943], [0.64, 7.592, 5.312], [3.895, 8.255, 4.439], [1.5, 9.763, 4.198], [8.854, 8.895, 3.303], [1.267, 2.181, 4.71], [6.217, 1.168, 10.518], [2.392, 0.941, 8.676], [9.392, 0.857, 2.62], [0.363, 4.793, 5.378], [4.558, 0.009, 3.962], [8.25, 0.628, 8.54], [4.167, 10.636, 1.384], [5.2, 0.692, 8.158], [1.635, 1.049, 2.236], [6.27, 5.4, 3.39], [6.757, 2.738, 8.406], [0.265, 8.98, 1.466]], "Si": [[4.465, 3.441, 5.677], [9.587, 8.727, 0.63], [1.164, 1.915, 8.402], [5.574, 1.939, 9.181], [5.557, 7.661, 10.636]], "Zr": [[5.606, 1.243, 2.138], [8.89, 2.501, 8.859], [2.594, 6.801, 1.398], [7.412, 3.705, 4.08], [2.559, 0.942, 4.053], [3.601, 9.929, 8.367], [10.52, 1.706, 1.321], [0.093, 8.295, 3.49], [10.476, 4.841, 3.301], [9.712, 6.426, 6.058], [5.232, 0.222, 5.91], [2.119, 10.264, 0.932]]}}, "run_times": ["melt and quench on the learned potential PET-MAD-S 1.6 (with VASP's single points, to correct its pressure), 6 runs (99 to 102 atoms): 3,709 to 6,265 s each on 4 vCPUs (AMD EPYC, Intel Xeon).", "r²SCAN+rVV10 relaxation in VASP, 6 runs (99 to 102 atoms): 245 to 2,079 s each on 16 vCPUs (AMD EPYC, Intel Xeon).", "r²SCAN response to a field in VASP, 4 runs (99 to 102 atoms): 1,450 to 2,918 s each on 16 vCPUs (AMD EPYC, Intel Xeon).", "r²SCAN+rVV10 force constants in VASP, 4 runs (99 to 102 atoms): 505 to 747 s each on 16 vCPUs (AMD EPYC, Intel Xeon).", "r²SCAN+rVV10 elastic constants in VASP, 6 runs (99 to 102 atoms): 978 to 1,506 s each on 16 vCPUs (AMD EPYC, Intel Xeon).", "HSE06 levels in VASP, 4 runs (99 to 102 atoms): 139 to 311 s each on 16 vCPUs (AMD EPYC, Intel Xeon).", "r²SCAN optical spectrum in VASP, 4 runs (99 to 102 atoms): 488 to 887 s each on 16 vCPUs (AMD EPYC, Intel Xeon)."]}